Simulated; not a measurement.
{"step": "Si–N + H₂ → Si–H + H–N", "site": "one of the stack's own Si–N bonds", "place": "0.9 Å into the Si from interface 1, Si(001) under Si₄O₅N₂", "stack": "Si₄O₅N₂ on Si(001)", "series": ["the reactions of one bond (at Si116–N136, one of the stack's own Si–N bonds) in a stack of Si₄O₅N₂ on Si(001), by the reagent", "the step X–Y + H₂ → X–H + H–Y (X and Y are the bond's own atoms), at the bonds of one interface in a stack of Si₄O₅N₂ on Si(001), at interface 1, Si(001) under Si₄O₅N₂"], "model": "The clean cell has 236 atoms and is 11.5 × 11.5 Å in the plane. It repeats 18 Å of Si and 11 Å of amorphous Si₄O₅N₂, with no vacuum. In the plane the Si has r²SCAN's lattice constant (a = 5.444 Å). The film is one small, fully bonded network of about 2.4 g/cm³, which stands in for the glass. The channel's atoms with one, two and three bonds to O or N number 4, 4 and 1 at interface 1, and 4, 5 and 3 at interface 2. The cell is one of 48 networks that were annealed by switching bonds under a model of springs, with six H atoms on chosen sorts of site. The learned potential PET-MAD relaxed the lowest, and r²SCAN chose among eight for a low energy, a clean gap, a small field in the channel and a usual density. The cell was aged until 47 anneals and pushes with PET-MAD proposed nothing that r²SCAN put 0.01 eV lower. r²SCAN then relaxed its atoms and its period. A real interface has many local structures, and this is only one.", "method": "Plane-wave PAW DFT in our DFT code, with waves that fade out about a cutoff of 510 eV and end at 561, the one k-point (¼, ¼, ¼) and 0.01 eV of Gaussian smearing. A model of springs sketched routes for this step, with its possible partners and the sides from which they meet. A learned potential followed those, and proposed 2 routes. The meta-GGA r²SCAN took a single point at each one's top, and relaxed the ends of each, with all atoms free in a fixed lattice. It ran a climbing-image nudged elastic band of five inner images on 2 of them, and the one with about the lowest top is given, with a preference for the named bonds and for low ends. The screened hybrid HSE06 then relaxed that route's ends and band again. The values in the double range-separated hybrid HISS are single points on HSE06's structures. The values in r²SCAN+rVV10 and the GGA RPBE are single points on r²SCAN's structures. The periodic images of each stage's fitted dipole are removed by this study's own model of layered dielectrics. Every functional's start, top and end were solved with a search for lower electronic states. This is one step at one site of one model, and another mechanism can be lower. The energies have no vibrations, tunnelling or temperature.", "known_errors": "Against 10 measured activation energies of H₂'s reaction with dangling bonds and of the H's loss, with zero-point terms, HSE06 was 0.35 eV off on average (16% of their size). That missed our marks, but beat predicting no change between like cases. The others' mean misses were: HISS 0.36 eV (17%), r²SCAN 0.39 eV (18%). At the Si and Ge of a channel, its barriers counted from H₂ in the gas were on average 0.33 eV too low (21%), and its energies to free an H atom 0.48 eV too high (18%). Some of the measured barriers count from H₂ dissolved in the oxide, which could move that first error by 0.1 eV (6%) either way. Those are all in Si, SiGe, SiC or SiO₂, and no other material's, passivant's or step's energy was checked. In 162 cases drawn at random, a wider search from another seed found a top over 0.1 eV lower in r²SCAN for 11, by up to 1.05 eV (65% of its barrier). In 124 cases, VASP's r²SCAN barrier on the same structures differed by 0.01 eV on average (0.9%).", "conventions": "The reaction energy is the end's less the start's. Each is this route's own local minimum, with the reactants or the products side by side, and their lowest form can lie well under it. Atoms keep their numbers in the clean stack, but for added ones and the site's own H, which follow those, and z runs across the layers. Each near atom is given in one periodic image, so a bond may cross the cell's edge. An IAO charge is an atom's charge in our DFT code's intrinsic atomic orbitals.", "bonds_in_HSE06": {"broken": ["Si116–N136", "H237–H238"], "formed": ["Si116–H237", "N136–H238"]}, "barrier_eV": {"HSE06": 1.44, "HISS": 1.64, "r²SCAN": 1.45, "r²SCAN+rVV10": 1.44, "RPBE": 1.31}, "reverse_barrier_eV": {"HSE06": 2.22, "HISS": 2.52, "r²SCAN": 2.17, "r²SCAN+rVV10": 2.16, "RPBE": 1.89}, "reaction_energy_eV": {"HSE06": -0.78, "HISS": -0.87, "r²SCAN": -0.72, "r²SCAN+rVV10": -0.71, "RPBE": -0.58}, "eV over the neutral site alone and H₂ in the gas": {"start": {"HSE06": 1.62, "HISS": 1.62, "r²SCAN": 1.6, "r²SCAN+rVV10": 1.5, "RPBE": 1.89}, "top": {"HSE06": 3.05, "HISS": 3.26, "r²SCAN": 3.05, "r²SCAN+rVV10": 2.95, "RPBE": 3.2}, "end": {"HSE06": 0.84, "HISS": 0.74, "r²SCAN": 0.88, "r²SCAN+rVV10": 0.79, "RPBE": 1.31}}, "agreement_of_the_functionals": {"spread_of_the_barrier": "0.33 eV, or 23% of HSE06's barrier", "all_give_the_reaction_energy_one_sign": true}, "paths": {"HSE06": {"distance_along_it_angstrom": [0.0, 1.03, 2.47, 3.75, 5.05, 5.91, 7.58], "uncorrected_energy_eV": [0.0, 0.02, 0.3, 1.44, 0.17, -0.45, -0.78], "lengths_angstrom": {"Si116–N136": [1.78, 1.78, 1.8, 2.22, 3.03, 3.17, 3.32], "Si116–H237": [3.44, 2.93, 2.75, 1.91, 1.49, 1.48, 1.51], "N136–H238": [2.01, 2.45, 1.81, 1.04, 1.02, 1.02, 1.01], "H237–H238": [0.74, 0.74, 0.75, 1.46, 1.88, 2.55, 3.31]}}, "r²SCAN": {"distance_along_it_angstrom": [0.0, 1.04, 2.41, 3.78, 5.06, 6.62, 7.93], "uncorrected_energy_eV": [0.0, 0.0, 0.27, 1.45, 0.32, -0.63, -0.72], "lengths_angstrom": {"Si116–N136": [1.78, 1.78, 1.81, 2.5, 3.06, 3.22, 3.33], "Si116–H237": [3.45, 2.84, 2.78, 2.09, 1.49, 1.49, 1.5], "N136–H238": [2.02, 2.53, 1.83, 1.05, 1.02, 1.02, 1.02], "H237–H238": [0.74, 0.74, 0.75, 1.3, 1.77, 2.94, 3.32]}}}, "hydrogen's_vibrations_in_r²SCAN": {"moving_atoms_with_all_others_held": ["H237", "H238"], "harmonic_modes_per_cm": {"start": [482, 494, 703, 809, 935, 4401], "top": ["301i", 686, 725, 1303, 1350, 2658], "end": [391, 629, 945, 1250, 2039, 3366], "H₂ in the gas": [4437]}, "zero_point_energy_to_add_eV": {"barrier": {"H": -0.068, "D": -0.048}, "top_over_H₂_in_the_gas": {"H": 0.14, "D": 0.1}, "reverse_barrier": {"H": -0.118, "D": -0.083}, "reaction_energy": {"H": 0.049, "D": 0.035}}}, "rates": {"about": "Estimates as (kT/h) exp(−barrier/kT), with any zero-point term above, and with no entropy or tunnelling. They are for atoms that already lie as at that end, so the supply of a reactant isn't in them. A barrier under 0.15 eV has none, nor has a path with no top between its ends, or an end that is held or that lies over a dip. The isotope ratio is from the harmonic partition functions of the modes above. An error of 0.1 eV is a factor of 18 at 125 °C, and of 6 at 400 °C.", "forward at 125 °C": {"log10_per_second": {"HSE06": -4.4, "HISS": -7.0, "r²SCAN": -4.6, "r²SCAN+rVV10": -4.4, "RPBE": -2.8}, "spread_in_decades": 4.2, "rate_over_that_with_D_for_every_moving_H": 2.4}, "forward at 400 °C": {"log10_per_second": {"HSE06": 2.9, "HISS": 1.4, "r²SCAN": 2.8, "r²SCAN+rVV10": 2.9, "RPBE": 3.8}, "spread_in_decades": 2.4, "rate_over_that_with_D_for_every_moving_H": 2.0}, "reverse at 125 °C": {"log10_per_second": {"HSE06": -13.7, "HISS": -17.5, "r²SCAN": -13.1, "r²SCAN+rVV10": -12.9, "RPBE": -9.5}, "spread_in_decades": 8.0, "rate_over_that_with_D_for_every_moving_H": 3.1}, "reverse at 400 °C": {"log10_per_second": {"HSE06": -2.6, "HISS": -4.8, "r²SCAN": -2.2, "r²SCAN+rVV10": -2.1, "RPBE": -0.1}, "spread_in_decades": 4.7, "rate_over_that_with_D_for_every_moving_H": 2.1}}, "electrons_in_HSE06": {"gap of Si, eV": 1.13, "start": {"iao_charges": {"H237": 0.03, "H238": -0.03, "Si116": 0.84, "N136": -1.11}}, "top": {"iao_charges": {"H237": -0.25, "H238": 0.3, "Si116": 0.7, "N136": -0.97}, "localised orbitals over the valence edge of Si": [{"eV": 0.06, "spin": "both", "filling": 1.0, "largest_shares": {"H237": 0.15, "Si107": 0.11, "Si96": 0.1, "Si116": 0.06}}]}, "end": {"iao_charges": {"H237": -0.15, "H238": 0.32, "Si116": 0.57, "N136": -1.03}}}, "ends_in_HSE06": {"start": [{"atom": "H237", "bonds_angstrom": {"H238": 0.738}}, {"atom": "H238", "bonds_angstrom": {"H237": 0.738}}, {"atom": "Si116", "bonds_angstrom": {"N131": 1.751, "N136": 1.781, "Si101": 2.305, "Si107": 2.353}, "bond_angles_degrees": [88.8, 108.9, 109.0, 110.5, 115.5, 120.4]}, {"atom": "N136", "bonds_angstrom": {"Si178": 1.698, "Si115": 1.732, "Si116": 1.781}, "bond_angles_degrees": [88.8, 134.2, 135.8]}], "end": [{"atom": "H237", "bonds_angstrom": {"Si116": 1.507}}, {"atom": "H238", "bonds_angstrom": {"N136": 1.014}}, {"atom": "Si116", "bonds_angstrom": {"H237": 1.507, "N131": 1.73, "Si101": 2.288, "Si107": 2.324}, "bond_angles_degrees": [93.4, 97.2, 100.8, 116.9, 117.1, 121.4]}, {"atom": "N136", "bonds_angstrom": {"H238": 1.014, "Si178": 1.686, "Si115": 1.693}, "bond_angles_degrees": [104.5, 111.6, 143.9]}]}, "near_atoms_in_HSE06_angstrom": {"start": {"H238": [-0.73, 0.1, 0.07], "N136": [1.25, 0.11, -0.31], "H237": [-1.06, -0.18, 0.67], "Si178": [1.49, 0.73, 1.25], "Si115": [0.81, -1.45, -0.93], "Si116": [1.27, 1.78, -0.93], "N128": [0.24, 0.67, 2.41], "O205": [-2.47, -1.52, 0.63], "N131": [1.52, 2.35, 0.7], "O197": [-2.14, 1.81, 0.88], "O199": [-0.03, -2.49, 0.11], "Si114": [-2.74, -0.87, -0.89], "Si106": [-0.97, -1.42, -2.36], "Si111": [-2.55, 1.51, -0.69], "Si149": [-1.14, 1.81, 2.19], "Si182": [-1.44, -2.75, 0.91], "Si107": [-0.75, 2.2, -2.05], "O231": [2.9, 0.16, 1.81], "Si98": [-0.78, 0.47, -3.64], "O188": [-0.93, -2.97, 2.42], "Si100": [3.01, -1.71, -1.87], "Si165": [1.13, 3.64, 1.72], "Si179": [0.75, 0.37, 4.02], "H150": [-2.08, 1.54, 3.28], "Si101": [3.18, 2.08, -2.19], "Si92": [3.05, 0.13, -3.44], "O202": [1.86, -2.83, 3.21], "O227": [0.37, -1.13, 4.49]}, "top, those over 0.1 Å from the start": {"H238": [0.0, 0.0, 0.0], "N136": [1.02, -0.19, -0.05], "H237": [-0.61, 0.89, -0.98], "Si178": [1.49, 0.68, 1.34], "Si115": [0.9, -1.69, -0.95], "Si116": [1.05, 1.83, -0.97], "O205": [-2.13, -1.37, 0.61], "N131": [1.38, 2.25, 0.69], "O197": [-2.0, 1.67, 0.85], "O199": [-0.01, -2.79, -0.03], "Si114": [-2.59, -0.86, -0.93], "Si106": [-0.85, -1.39, -2.4], "Si111": [-2.41, 1.49, -0.75], "Si107": [-0.81, 2.43, -2.15], "O188": [-0.85, -3.03, 2.37], "Si101": [3.09, 1.98, -2.11]}, "end, those over 0.1 Å from the start": {"H238": [0.48, -1.41, 1.42], "N136": [0.85, -0.88, 0.64], "H237": [1.33, 0.42, -1.21], "Si178": [1.39, 0.56, 1.34], "Si115": [0.74, -1.74, -0.81], "Si116": [1.3, 1.92, -1.1], "N128": [0.25, 0.76, 2.58], "O205": [-2.23, -1.48, 0.57], "N131": [1.35, 2.11, 0.62], "O197": [-1.95, 1.58, 0.84], "O199": [-0.21, -3.04, -0.2], "Si114": [-2.65, -0.89, -0.93], "Si111": [-2.45, 1.46, -0.73], "Si182": [-1.48, -2.9, 0.8], "Si107": [-0.74, 2.25, -2.14], "O231": [2.92, 0.28, 1.81], "O188": [-0.9, -3.05, 2.3], "Si165": [1.13, 3.5, 1.64], "Si179": [0.76, 0.37, 4.14], "H150": [-2.12, 1.64, 3.28], "Si101": [3.28, 2.18, -2.23]}}, "other_routes_in_r²SCAN": ["Its top lies 0.08 eV over the given one's."], "run_times": ["r²SCAN relaxation in our DFT code (236 atoms): 60 s on 16 vCPUs (AMD EPYC).", "r²SCAN single point with a search for lower states in our DFT code, 4 runs (236 to 238 atoms): 93 to 984 s each on 16 vCPUs (AMD EPYC, Intel Xeon).", "sketches of the reaction's routes from a model of springs: 5 s on 2 vCPUs (AMD EPYC).", "searches for saddles and their ends with a learned potential, and not DFT (238 atoms): 60 s on one shared H100.", "r²SCAN single point in our DFT code, 2 runs (238 atoms): 29 to 32 s each on 16 vCPUs (AMD EPYC).", "r²SCAN relaxation of a reaction's end in our DFT code, 4 runs (238 atoms): 75 to 274 s each on 16 vCPUs (AMD EPYC, Intel Xeon).", "r²SCAN elastic band in our DFT code, 2 runs (238 atoms): 733 to 810 s each on 16 vCPUs (AMD EPYC).", "HSE06 relaxation in our DFT code (236 atoms): 245 s on 16 vCPUs (AMD EPYC).", "HSE06 single point with a search for lower states in our DFT code (236 atoms): 29 s on one H200.", "HSE06 relaxation of a reaction's end in our DFT code, 2 runs (238 atoms): 253 to 435 s each on 16 vCPUs (Intel Xeon).", "HSE06 elastic band in our DFT code (238 atoms): 2,890 s on 32 vCPUs (AMD EPYC).", "HSE06 single point with a search for lower states in our DFT code, 3 runs (238 atoms): 438 to 710 s each on 32 vCPUs (AMD EPYC, Intel Xeon).", "HISS single point with a search for lower states in our DFT code, 3 runs (238 atoms): 442 to 693 s each on 32 vCPUs (AMD EPYC, Intel Xeon).", "HISS single point with a search for lower states in our DFT code (236 atoms): 48 s on one H200.", "RPBE single point with a search for lower states in our DFT code, 4 runs (236 to 238 atoms): 75 to 121 s each on 16 vCPUs (AMD EPYC, Intel Xeon).", "r²SCAN+rVV10 single point with a search for lower states in our DFT code, 4 runs (236 to 238 atoms): 120 to 316 s each on 16 vCPUs (AMD EPYC, Intel Xeon, Intel Xeon 6975P-C).", "r²SCAN displacements of hydrogen in our DFT code, 3 runs (238 atoms): 329 to 810 s each on 16 vCPUs (Intel Xeon)."]}